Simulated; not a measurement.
{"formula": "TiNb3N4", "space_group": "Pm-3m", "property": "lattice thermal conductivity", "of": {"temperature_K": 300}, "method": {"name": "harmonic phonons by finite displacements in r²SCAN", "program": "Our DFT code for the forces and phonopy 4.13 for the interpolation, with our own scripts for the force constants and sums", "known_error": "In our tests of r²SCAN, 11 of 136 crystals with a measured structure had an imaginary mode, and in 7 crystals whose lowest mode was at 20i to 73i cm⁻¹, VASP's lay within 9 cm⁻¹ of it."}, "notes": ["The electrons are smeared by 0.15 eV, which weakens any anomaly that comes from the Fermi surface.", "In a metal an imaginary mode can depend on the functional: in our test on a compound without moments, one of about 70i cm⁻¹ in r²SCAN was a real 75 in PBEsol.", "The k-points can move a metal's low modes far: in our tests a denser mesh raised one by half in one metal, and made a large imaginary one real in another."], "caution": "Some of these results are doubtful; see the notes after them.", "structure": {"cell": {"a": 4.373}, "sites": [["Ti", "1a", 0, 0, 0], ["Nb", "3c", 0, 0.5, 0.5], ["N", "1b", 0.5, 0.5, 0.5], ["N", "3d", 0.5, 0, 0]], "relaxed_in": "r²SCAN", "starting_structure": "an ordered model of a disordered alloy, made by putting other elements into a structure from the Materials Project or the Crystallography Open Database and relaxing it with the learned potential PET-OMat"}, "values": {"conductivity_W_per_m_K": null}, "ground_state": {"method": "r²SCAN", "program": "our DFT code", "energy_above_hull_meV_per_atom": 178, "magnetic_order": "none"}, "notes_on_the_results": {"notes": ["No conductivity was calculated, since the Boltzmann equation needs every phonon to be real.", "The imaginary modes weren't calculated again with more k-points, although too few can make one where the bands are steep.", "There are imaginary modes at 3 of the 5 wavevectors that were calculated. The lowest calculated mode is 199i cm⁻¹ at Γ. It has 79% of its kinetic energy on Nb and 17% on N. N moves furthest. So the crystal, as calculated, would distort at 0 K, unless zero-point motion prevents it. Heat can make such a structure stable, which harmonic phonons can't show."]}, "run_times": {"this_property": ["Our DFT code, r²SCAN single point (8 atoms, 1,024 k-points): 9 s on 4 vCPUs (AMD EPYC).", "Our DFT code, r²SCAN single point, 13 runs: from 16 s (8 atoms, 1,024 k-points) to 89 s (32 atoms, 256 k-points) on 16 vCPUs (AMD EPYC), summing to 8.9 min.", "phonopy, phonon spectrum and thermal properties from given force constants (8 atoms): 2 s on 4 vCPUs (AMD EPYC).", "phonopy, phonon density of states from given force constants (8 atoms): 2 s on 4 vCPUs (AMD EPYC).", "Together these used 2.4 vCPU-hours."]}}